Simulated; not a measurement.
{"formula": "Zr7Co2Pt2", "space_group": "Imm2", "property": "plasma frequency and Fermi velocity", "method": {"name": "r²SCAN", "program": "The DFT code and BoltzTraP2 26.3.1", "known_error": "In our tests on 28 metals, its plasma frequencies missed the measured ones by 13% in the median and were mostly too high, most of all in the magnets Fe and FeSn, at 1.7 and 2.6 times the measured."}, "notes": ["BoltzTraP2 interpolated the bands from 476 irreducible k-points. The sums over the Fermi surface are at 300 K, without spin–orbit coupling. The plasma frequency is Drude's, unscreened. All electrons are taken to have one mean free path λ, which isn't calculated. Correlations that make electrons heavier are left out.", "The remaining notes are on the crystal's structure and ground state.", "r²SCAN puts the magnetic metals Cr, Fe and Co too low in energy beside many of their compounds, so one that has been made can seem unstable, most of all where that element is among its competing phases."], "values": {"plasma_frequency_eV": 2.34, "rms_fermi_velocity_1e5_m_per_s": 2.04, "resistivity_times_mean_free_path_1e-16_ohm_m2": 20.8, "lowest_plasma_frequency_eV": 1.44, "highest_plasma_frequency_eV": 3.39, "resistivity_times_mean_free_path_along_best_axis_1e-16_ohm_m2": 11.1, "resistivity_times_mean_free_path_along_worst_axis_1e-16_ohm_m2": 45.4}, "structure": {"cell": {"a": 3.378, "b": 13.994, "c": 9.147}, "sites": [["Zr", "2a", 0, 0, 0], ["Zr", "4d", 0, 0.124, 0.3983], ["Zr", "4d", 0, 0.3085, 0.6143], ["Zr", "4d", 0, 0.3705, 0.262], ["Co", "4d", 0, 0.2317, 0.9212], ["Pt", "2a", 0, 0, 0.6374], ["Pt", "2b", 0, 0.5, 0.7426]], "relaxed_in": "r²SCAN", "starting_structure": "a calculated one from the Alexandria database"}, "ground_state": {"method": "r²SCAN", "program": "dft", "energy_above_hull_meV_per_atom": 98, "magnetic_order": "none"}, "notes_on_the_results": {"notes": ["The plasma frequency is 3.39 eV along a, 1.70 along c and 1.44 along b, with a root mean square of 2.34. On their own k-mesh, these sums have 0.99 states per eV and atom at the Fermi level.", "The resistivity times λ is 11.1 × 10⁻¹⁶ Ω m² along a, 31.5 along c and 45.4 along b, with a harmonic mean of 20.8."]}, "run_times": {"this_property": ["r²SCAN single point with band energies, 5 runs (11 atoms, 216 k-points): from 13 s (bands at 72 k-points) to 52 s (bands at 320 k-points) on 16 vCPUs, summing to 2.5 min.", "BoltzTraP2, band interpolation and Boltzmann transport, 3 runs (11 atoms, 10 bands): from 3 s (72 irreducible k-points) to 4 s (476 irreducible k-points) on 4 vCPUs (AMD EPYC), summing to 11 s.", "Together these used 40 vCPU-minutes."]}}